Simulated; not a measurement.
{"formula": "K4TiS4", "space_group": "P4_2/nmc", "property": "relaxed structure and formation energy", "method": {"name": "r²SCAN+rVV10", "program": "dft"}, "notes": ["A learned potential took the relaxation's first steps, and DFT finished it. No distortion of lower symmetry was looked for, except any that an order of spins or orbitals brings, so the crystal may be unstable against one.", "The hull is built from a list of measured and predicted phases of these elements, in the same method. Most of those were relaxed by a learned potential and then loosely by DFT, which in a few left the potential's cell as it was.", "In our tests the cohesive energies of 22 transition metals missed by 0.4 eV per atom on average, and a compound carries its elements' errors in proportion.", "The formation energy is relative to bcc K, ω-Ti (lower in r²SCAN+rVV10 than its usual form) and orthorhombic S₈.", "The gap in r²SCAN+rVV10 is typically 20 to 30% too narrow, by our tests."], "structure": {"origin_choice": 2, "cell": {"a": 8.766, "c": 6.811}, "sites": [["K", "8g", 0.25, 0.028, 0.6006], ["Ti", "2a", 0.75, 0.25, 0.75], ["S", "8g", 0.25, 0.537, 0.061]], "relaxed_in": "r²SCAN+rVV10", "before_relaxation": {"source": "a calculated one from the Alexandria database", "space_group": "P4_2/nmc", "origin_choice": 2, "cell": {"a": 8.876, "c": 6.964}, "sites": [["K", "8g", 0.25, 0.0268, 0.6031], ["Ti", "2a", 0.75, 0.25, 0.75], ["S", "8g", 0.25, 0.5387, 0.063]]}}, "values": {"formation_energy_eV_per_atom": -1.557, "energy_above_hull_meV_per_atom": 13, "cohesive_energy_eV_per_atom": 3.88, "band_gap_eV": 2.9, "gap_is_direct": true, "least_direct_gap_eV": 2.9, "density_g_per_cm3": 2.11, "volume_Å3_per_atom": 29.08, "magnetic_order": "none", "dimensions_of_bonding": 3, "is_polar": false, "nearest_neighbours_Å": {"Ti–S": 2.27, "K–S": 3.19}, "neighbours": {"K": "6 S (3 at 3.19, 2 at 3.26 and 1 at 3.72 Å) and 1 Ti at 3.41 Å [KS₆ octahedron, uneven bonds, angles 63 to 104°]", "Ti": "4 S at 2.27 Å [TiS₄ tetrahedron]", "S": "1 Ti at 2.27 Å and 6 K (3 at 3.19, 2 at 3.26 and 1 at 3.72 Å)"}, "shortest_distances_of_other_pairs_Å": {"K–K": 3.89}, "lowest_mixture_of_other_formulas": [{"formula": "K2TiS3", "space_group": "C2/c", "share_of_atoms": 0.667, "formation_energy_eV_per_atom": -1.601, "structure_is_from": "the Materials Project"}, {"formula": "K2S", "space_group": "Fm-3m", "share_of_atoms": 0.333, "formation_energy_eV_per_atom": -1.27, "structure_is_from": "the Materials Project"}], "energy_above_that_mixture_meV_per_atom": -66}, "notes_on_the_results": {"notes": ["The crystal lies 13 meV per atom above another structure of this formula, one built by analogy with a form of K₄GeS₄, in space group P-43n. That structure has a formation energy of −1.569 eV per atom and 29.1 Å³ per atom, and is listed with 72 atoms in its primitive cell. On its own mesh of k-points, that structure's gap is 3.1 eV in r²SCAN+rVV10.", "The relaxed crystal is itself among the listed phases, one from Alexandria.", "No moments survive from a start with parallel spins.", "The band gap is direct, at Γ."], "on_the_method": {"known_error": "On compounds with a large volume per atom in our tests, it missed measured formation enthalpies by 0.06 eV per atom and volumes by 1.7% on average. Its competing phases and elements may have used any of our builds. Put on one zero, their energies agreed within 0.13 meV per atom in nine of ten, but about one magnetic run in fifty ended in another state."}}, "run_times": {"relaxation_and_ground_state": ["The learned potential PET-MAD, first guess at the structure, which DFT may not use (18 atoms): 13 s on 4 vCPUs (AMD EPYC).", "r²SCAN+rVV10 single point, 2 runs (18 atoms): 19 s (72 k-points) and 43 s (16 k-points, spin-polarised) on 4 vCPUs (Intel Xeon).", "r²SCAN+rVV10 relaxation (18 atoms, 16 k-points, 5 steps): 31 s on 4 vCPUs (Intel Xeon).", "r²SCAN+rVV10 single point with band energies (18 atoms, 16 k-points, bands at 27 k-points): 17 s on 16 vCPUs (Intel Xeon).", "r²SCAN+rVV10 single point with band energies (18 atoms, 16 k-points, bands at 7 k-points): 22 s on 4 vCPUs (Intel Xeon).", "Together these used 13 vCPU-minutes."]}}